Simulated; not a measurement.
{"formula": "SrGdCuTe3", "space_group": "Cmcm", "property": "refractive index and optical absorption", "method": {"name": "r²SCAN+rVV10 by independent particles, moved to HSE06's gap, without excitons, local fields, phonons or spin–orbit coupling", "program": "dft", "known_error": "We have no test on magnets, and in our tests on 54 other crystals with direct gaps over 1.2 eV, it missed the refractive index measured below the gap by 3% on average."}, "notes": ["In a magnet one shift for all transitions is crude, and those within an ion's own shell, which colour many such crystals, are missing. If p, d or f levels of Te form a band edge, spin–orbit coupling mixes them, which can brighten a weak or forbidden transition, though not one that parity forbids, and can shrink the spread between polarisations. r²SCAN+rVV10 misplaces the f levels of Gd, so the transitions from or to them are unreliable.", "The onsets share the error of HSE06's gap. In our tests on 80 compounds of Cu or Ag, HSE06 missed the measured gap by 0.35 eV on average, and was usually too narrow.", "Coordinates of k are in the reciprocal axes of the conventional cell.", "The remaining notes are on the crystal's structure and ground state.", "Without spin–orbit coupling, a narrow gap in r²SCAN+rVV10 of a compound of Sb, Te, Hg or Tl can be too wide as well as too narrow.", "With spin–orbit coupling a gap in r²SCAN+rVV10 is usually too narrow, so it needn't be nearer the real one than the gap without.", "r²SCAN+rVV10 can choose the wrong magnetic order, or give one to a crystal that really has none."], "caution": "Some of these results are doubtful; see the notes after them.", "values": {"refractive_index_at_long_wavelengths": 2.88, "electronic_permittivity": 8.29, "refractive_index_at_589_nm": 3.35, "refractive_index_at_589_nm_by_polarisation": {"along a": 3.33, "along b": 3.27, "along c": 3.46}, "birefringence_at_long_wavelengths": 0.082, "birefringence_at_589_nm": 0.183, "abbe_number": null, "onset_of_direct_absorption_at_1_per_μm_eV": 1.59, "onset_above_band_gap_eV": 0.42, "onset_of_direct_absorption_at_10_per_μm_eV": 2.57, "direct_absorption_at_589_nm_per_μm": 3.7, "efficiency_of_an_ideal_solar_cell_0.5_μm_thick_by_direct_absorption_percent": 19.4}, "structure": {"cell": {"a": 4.342, "b": 14.437, "c": 11.381}, "sites": [["Sr", "4c", 0, 0.2465, 0.25], ["Gd", "4a", 0, 0, 0], ["Cu", "4c", 0, 0.5293, 0.25], ["Te", "4c", 0, 0.9213, 0.25], ["Te", "8f", 0, 0.3582, 0.5681]], "relaxed_in": "r²SCAN+rVV10", "starting_structure": "a calculated one from the Alexandria database"}, "ground_state": {"method": "r²SCAN+rVV10", "program": "dft", "energy_above_hull_meV_per_atom": 0, "magnetic_order": "antiferromagnetic", "kind_of_order_is_decided_in_this_method": false}, "notes_on_the_results": {"notes": ["Every transition is moved up by 0.36 eV, which makes the least direct gap 1.48 eV, as in HSE06. The band gap in HSE06 is 1.18 eV, and without phonons nothing is absorbed between the two.", "The transition across r²SCAN+rVV10's least direct gap, at the zone-boundary point k = (0, 1, 0), is weak: its Kane energy 2|p|²/m is 0.04 eV, as a mean over polarisations (0.09 along a, 0.01 along b and 0.03 along c). That is summed over the 2 transitions within about 0.03 eV of the lowest. The first transition at that point whose mean Kane energy is 1 eV or more lies 1.50 eV higher.", "Some polarisation reaches 1 per μm at 1.54 eV, and at 2.07 eV all of them do, a spread of 0.53 eV. By axis, it is first reached at 1.54 eV along a, 1.77 eV along b and 2.07 eV along c.", "Up to 8 eV, the mean ε₂, smoothed by 0.1 eV, has peaks of 11 at 3.2 eV and 10 at 4.1 eV.", "Light of 589 nm lies above the direct gap, so the index there is the real part of a complex one, which we haven't tested and which can change fast with the wavelength. The mean index rises by 0.4525 from 656 to 486 nm, for an Abbe number of 5.2, which doesn't count, since the crystal absorbs at or near those wavelengths.", "Sunlight (AM1.5G) offers 41.1 mA/cm² above the band gap of 1.18 eV, of which a film 500 nm thick on a mirror, with no reflection at its front, absorbs 24.2 by direct transitions. With only the radiative loss of a perfect absorber with that gap, a film's efficiency would be 19.4%. With so indirect a gap a real film also absorbs with a phonon's help, as silicon does, and could be far more efficient.", "Spin–orbit coupling, which is left out, narrows the band gap by an estimated 0.22 eV, and may move the onsets by as much. The absorption at 589 nm could then be much stronger.", "The remaining notes are on the crystal's structure and ground state.", "The magnetic order is undecided, since the lowest states are too close to rank with confidence.", "The gap depends on the order: in r²SCAN+rVV10 and on the same k-points, another state, with a net moment of 7.0 μB per formula unit, has a gap that is 0.24 eV narrower."]}, "run_times": {"this_property": ["HSE06 single point with band energies (12 atoms, 24 k-points, bands at 3 k-points, spin-polarised): 49 s on 16 vCPUs (AMD EPYC).", "PBEsol+U single point (12 atoms, 10 k-points, spin-polarised): 16 s on 4 vCPUs (Intel Xeon).", "HSE06 single point (12 atoms, 24 k-points, spin-polarised): 42 s on 16 vCPUs (AMD EPYC).", "r²SCAN+rVV10 single point with independent-particle optics (12 atoms, 120 k-points, 60-point k-mesh for the optics, 192 bands, k·p interpolation between the k-points, spin-polarised): 63 s on 16 vCPUs (AMD EPYC).", "r²SCAN+rVV10 single point with independent-particle optics (12 atoms, 120 k-points, 1 k-point for the optics, 54 empty bands, spin-polarised): 80 s on 16 vCPUs (AMD EPYC).", "Together these used 63 vCPU-minutes."]}}